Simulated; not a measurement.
{"formula": "Hf2CoGa", "space_group": "P2_1/m", "property": "electric field gradients and quadrupole couplings", "method": {"name": "r²SCAN", "program": "dft", "known_error": "In our tests on 74 crystals, none a known magnet or with a U, 83 quadrupole couplings lay typically 10% from the measured ones, but small ones can be far off, and in four salts with nearly degenerate d orbitals Fe's Mössbauer splittings were mostly 1.6 to 3 times too large."}, "notes": ["The gradients are for atoms at rest. Vzz is the tensor's principal value of largest size. A coupling is the size of eQVzz/h, for the isotope's tabulated quadrupole moment Q (Stone, IAEA, INDC(NDS)-0833, 2021). A site's number counts its element's sites in the structure's order.", "Spin–orbit coupling is left out, which can move the gradients at and beside Hf. In our tests it moved some heavy elements' by next to nothing, and Bi's in Bi₂Se₃ by over half.", "The gradients are those of the magnetic state, whose order, uneven filling of the orbitals or slight distortion can give a site a gradient or an asymmetry that the structure's symmetry forbids. Where it makes a site's atoms differ, the largest is given. An NQR line leaves out the hyperfine field of that order, which would split it.", "The remaining notes are on the crystal's structure and ground state.", "r²SCAN puts the magnetic metals Cr, Fe and Co too low in energy beside many of their compounds, so one that has been made can seem unstable, most of all where that element is among its competing phases."], "caution": "Some of these results are doubtful; see the notes after them.", "structure": {"cell": {"a": 5.389, "b": 4.024, "c": 6.818, "beta": 110.62}, "sites": [["Hf", "2e", 0.1909, 0.25, 0.4363], ["Hf", "2e", 0.2276, 0.25, 0.9125], ["Co", "2e", 0.6549, 0.25, 0.2938], ["Ga", "2e", 0.6661, 0.25, 0.7835]], "relaxed_in": "r²SCAN", "starting_structure": "a guess, made by putting other elements into a known structure and scaling its cell"}, "values": {"sites": {"Hf1": {"Vzz_1e21_V_per_m2": -6.2, "asymmetry": 0.63, "isotope": "177Hf", "quadrupole_coupling_size_MHz": 505, "highest_NQR_line_MHz": 104}, "Hf2": {"Vzz_1e21_V_per_m2": -6.27, "asymmetry": 0.66, "isotope": "177Hf", "quadrupole_coupling_size_MHz": 511, "highest_NQR_line_MHz": 104}, "Co": {"Vzz_1e21_V_per_m2": 5.71, "asymmetry": 0.11, "isotope": "59Co", "quadrupole_coupling_size_MHz": 58.0, "highest_NQR_line_MHz": 12.4}, "Ga": {"Vzz_1e21_V_per_m2": 7.96, "asymmetry": 0.29, "Vzz_axis": "along c", "isotope": "69Ga", "quadrupole_coupling_size_MHz": 32.9, "highest_NQR_line_MHz": 16.7}}}, "ground_state": {"method": "r²SCAN", "program": "dft", "energy_above_hull_meV_per_atom": 82, "magnetic_order": "antiferromagnetic"}, "notes_on_the_results": {"notes": ["By Löwdin's projections, Ga's p orbital along the axis of Vzz holds 0.88 electrons, and the two across it 0.97 each on average. These counts move charge from anions to cations, so they compare only between sites with like neighbours, and to about 0.03 electron. In our tests an imbalance of under 0.2 electron followed the gradient poorly.", "At Hf1, Hf2 and Co, a coarser mesh of k-points may change the gradient by up to a quarter, or by 0.04 × 10²¹ V/m² where it is small.", "The remaining notes are on the crystal's structure and ground state.", "Only some starts reach its moments, and DFT often gives such a metal moments that the real one lacks, so this one's may not be real."]}, "run_times": {"this_property": ["r²SCAN single point with electric field gradients, 2 runs (8 atoms, spin-polarised): 6.0 min (1,350 k-points) and 12 min (2,808 k-points) on 16 vCPUs (AMD EPYC).", "r²SCAN single point (8 atoms, 630 k-points, spin-polarised): 2.6 min on 16 vCPUs (AMD EPYC).", "Together these used 5.5 vCPU-hours."]}}